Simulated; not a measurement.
{"formula": "CsAg3Se2", "space_group": "P-3m1", "property": "refractive index and optical absorption", "method": {"name": "r²SCAN+rVV10 by independent particles, moved to HSE06's gap, without excitons, local fields, phonons or spin–orbit coupling", "program": "dft", "known_error": "In our tests on 54 crystals with direct gaps over 1.2 eV, it missed the refractive index measured below the gap by 3% on average, while Abbe numbers were about a quarter too high, and absorption near the edge was often only half the measured."}, "notes": ["The onsets share the error of HSE06's gap. In our tests on 80 compounds of Cu or Ag, HSE06 missed the measured gap by 0.35 eV on average, and was usually too narrow.", "Coordinates of k are in the reciprocal axes of the conventional cell.", "The remaining notes are on the crystal's structure and ground state.", "r²SCAN+rVV10 puts Cu's and Ag's filled d levels too high, so such a compound's gap is typically 0.6 to 1.1 eV too narrow, and can close."], "caution": "Some of these results are doubtful; see the notes after them.", "values": {"refractive_index_at_long_wavelengths": 2.29, "electronic_permittivity": 5.23, "refractive_index_at_589_nm": 2.46, "refractive_index_at_589_nm_by_polarisation": {"across c": 2.5, "along c": 2.39}, "birefringence_at_long_wavelengths": 0.055, "birefringence_at_589_nm": 0.108, "abbe_number": 8.8, "onset_of_direct_absorption_at_1_per_μm_eV": 3.05, "onset_above_band_gap_eV": 0.41, "onset_of_direct_absorption_at_10_per_μm_eV": 3.35, "direct_absorption_at_589_nm_per_μm": 0, "efficiency_of_an_ideal_solar_cell_0.5_μm_thick_by_direct_absorption_percent": 3.3}, "structure": {"cell": {"a": 5.94, "c": 6.162}, "sites": [["Cs", "1a", 0, 0, 0], ["Ag", "3f", 0.5, 0, 0.5], ["Se", "2d", "1/3", "2/3", 0.2053]], "relaxed_in": "r²SCAN+rVV10", "starting_structure": "a calculated one from the Open Quantum Materials Database"}, "ground_state": {"method": "r²SCAN+rVV10", "program": "dft", "energy_above_hull_meV_per_atom": 56, "magnetic_order": "none"}, "notes_on_the_results": {"notes": ["Every transition is moved up by 0.62 eV, which makes the least direct gap 3.05 eV, as in HSE06. The band gap in HSE06 is 2.65 eV, and without phonons nothing is absorbed between the two.", "The transition across r²SCAN+rVV10's least direct gap, at a point near k = (0, 0, 0.21), is allowed: its Kane energy 2|p|²/m is 3.58 eV, as a mean over polarisations (5.4 across c and 0.00 along c). That is summed over the 2 transitions within about 0.03 eV of the lowest.", "Some polarisation reaches 1 per μm at 3.05 eV, and at 3.47 eV all of them do, a spread of 0.42 eV. By axis, it is first reached at 3.05 eV across c and 3.47 eV along c.", "Up to 10 eV, the mean ε₂, smoothed by 0.1 eV, has peaks of 6.1 at 3.9 eV, 9.7 at 5.1 eV and 3.4 at 7.7 eV.", "Sunlight (AM1.5G) offers 4.5 mA/cm² above the band gap of 2.65 eV, of which a film 500 nm thick on a mirror, with no reflection at its front, absorbs 1.5 by direct transitions. With only the radiative loss of a perfect absorber with that gap, a film's efficiency would be 3.3%. With so indirect a gap a real film also absorbs with a phonon's help, as silicon does, and could be far more efficient.", "Spin–orbit coupling, which is left out, narrows the band gap by 0.09 eV, and may move the onsets by as much.", "The remaining notes are on the crystal's structure and ground state.", "The crystal lies 56 meV per atom above another structure of this formula, a measured one (COD 1509996) in space group C2/m."]}, "run_times": {"this_property": ["HSE06 single point with band energies (6 atoms, 4×4×4 k-mesh, bands at 3 k-points): 66 s on 16 vCPUs (Intel Xeon).", "r²SCAN+rVV10 single point with independent-particle optics (6 atoms, 5×5×5 k-mesh, 83 bands, k·p interpolation between the k-points): 36 s on 4 vCPUs (Intel Xeon).", "r²SCAN+rVV10 single point with independent-particle optics (6 atoms, 5×5×5 k-mesh, 1 k-point for the optics, 13 empty bands): 9 s on 4 vCPUs (Intel Xeon).", "Together these used 21 vCPU-minutes."]}}